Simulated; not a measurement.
{"formula": "Li2SrSiSe4", "space_group": "I-42m", "property": "orbital make-up of the electronic states", "method": {"name": "r²SCAN, with Löwdin's projections of the states", "program": "our DFT code", "known_error": "In our tests on 61 crystals, our DFT code and VASP agreed within 0.05 eV on a centre and 1 point on a share nine times in ten, but another choice of orbitals often changes a share by 10 to 60% of itself, and typically moves a centre by 0.1 eV, or by 0.3 for an early metal's d and 0.7 for a metal's p."}, "notes": ["Our DFT code projects the states on free atoms' orbitals, made orthogonal by Löwdin's method, and our own script averages over energy, so counts and shares are approximate.", "A shell's centre is the mean energy of the middle 80% of its filled states, over all its element's atoms, and its marks are the means around their 10% and 90% points. Its count includes its share of the bonds, so a formally empty shell has one too.", "Energies are from the valence-band top, and states are counted down to −17 eV. A shell may have gaps between its marks, so its centre is a mean and needn't be a level. Weight in a distant band can pull a mark far out, and the centre too.", "The shares of the highest filled and the lowest empty state are means over any states that are degenerate with them. Those within 0.3 eV can differ, since a flatter band nearby can outweigh that state.", "The empty d shell of Sr is projected on for the shares, and not for the counts.", "The d shell of Sr is wide enough to take in part of the neighbours' states, so its weight in the filled states can be too high.", "These states are calculated without spin–orbit coupling, which would split Se 4p.", "The remaining notes are on the crystal's structure and ground state.", "The gap in r²SCAN is typically 20 to 30% too narrow, by our tests."], "caution": "Some of these results are doubtful; see the notes after them.", "values": {"filled_shells": {"Si 3p": {"electrons_per_atom": 2.3, "centre_eV": null, "lower_mark_eV": null, "upper_mark_eV": -2.7}, "Se 4p": {"electrons_per_atom": 5.0, "centre_eV": -2.07, "lower_mark_eV": -4.5, "upper_mark_eV": -0.7}}, "shares_within_0.3_eV_of_the_valence_band_top_percent": {"Se 4p": 98, "the rest": 2}, "shares_within_0.3_eV_of_the_conduction_band_bottom_percent": {"Sr 4d": 32, "Se 4p": 25, "Si 3p": 1, "the rest": 42}, "shares_of_the_highest_filled_state_percent": {"Se 4p": 99, "the rest": 1}, "shares_of_the_lowest_empty_state_percent": {"Sr 4d": 34, "Se 4p": 23, "the rest": 42}}, "structure": {"cell": {"a": 6.855, "c": 8.077}, "sites": [["Li", "4d", 0, 0.5, 0.25], ["Sr", "2a", 0, 0, 0], ["Si", "2b", 0, 0, 0.5], ["Se", "8i", 0.1929, 0.1929, 0.3394]], "relaxed_in": "r²SCAN", "starting_structure": "a calculated one, made by putting other elements into a structure from the Materials Project or the Crystallography Open Database and relaxing it with the learned potential PET-OMat"}, "ground_state": {"method": "r²SCAN", "program": "our DFT code", "energy_above_hull_meV_per_atom": 0, "magnetic_order": "none"}, "notes_on_the_results": {"notes": ["Part of Si 3p lies far down, among the s bands, which pull its lower mark down to −12.4 eV, and can pull its centre too, which comes out at −5.94 eV, so neither is given as a value.", "The rest of the states lies in shells that aren't named, such as most elements' outer s, or in no orbital, as between the atoms. At the conduction-band bottom it is so large that the named shells are a poor description. Most metals' empty p shells aren't projected on, so their neighbours' counts and shares take in part of that weight."]}, "run_times": {"this_property": ["Our DFT code, r²SCAN single point with density of states, 2 runs (8 atoms, 5×5×5 k-mesh, 12×12×12 k-mesh for the density of states): 27 to 45 s each on 16 vCPUs (Intel Xeon).", "Of these, the runs added for the analysis of the shells (methods run: r²SCAN) used 12 vCPU-minutes.", "Of these, the runs added for the analysis of the band edges (methods run: r²SCAN) used 7.2 vCPU-minutes.", "A calculation may also rest on runs that weren't added for it."]}}